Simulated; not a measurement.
{"series": "Ions by the loss of H from MH2(C2H4), in the gas", "what_changes": "the central atom, M", "about": "These values are gathered from the members' own records, and the series may have further members that aren't given here. A pair of members is compared in the methods that have both. The methods disagree on it if two put it in opposite orders, each by more than any stated margin, and it's otherwise too close to tell if one is within that margin. Signs are counted likewise. A percentage is null where the mean size is within the margin. Agreement between methods doesn't show that they're right.", "quantities": [{"quantity": "the threshold at 0 K of dissociative attachment, with the electron on what is lost, in eV", "methods_and_checks": ["A threshold is the least energy that an electron has to bring for the parts at rest, with no barrier or resonance calculated, and a negative one means that the step gives out energy. Single points in PySCF, in a triple-zeta basis with diffuse functions (quadruple zeta for CCSD(T)), on ωB97X-D3(BJ) structures, with a shared spin–orbit shift and, unless the value is vertical, zero-point energy. A member may never have been made. Each ion has the lowest form that any start reached. Other isomers weren't searched for, and may lie lower. Thresholds of attachment aren't checked against measurements."], "members": [{"member": "e⁻ + SiH2(C2H4) → SiH(C2H4) + H⁻", "ωB97M-V": 3.17, "PBE0-D3(BJ)": 3.14, "r²SCAN-D4": 3.04, "B2GP-PLYP-D3(BJ)": 3.31, "CCSD(T)": 3.18}, {"member": "e⁻ + GeH2(C2H4) → GeH(C2H4) + H⁻", "ωB97M-V": 2.06, "PBE0-D3(BJ)": 2.18, "r²SCAN-D4": 2.14, "B2GP-PLYP-D3(BJ)": 2.31, "CCSD(T)": 2.21}, {"member": "e⁻ + SnH2(C2H4) → SnH(C2H4) + H⁻", "ωB97M-V": 1.85, "PBE0-D3(BJ)": 1.88, "r²SCAN-D4": 1.79, "B2GP-PLYP-D3(BJ)": 2.0, "CCSD(T)": 1.89}], "agreement": {"margin": 0.05, "all methods": {"on_each_member's_sign": {"agree": 3, "disagree": 0}, "on_each_pair's_order": {"agree": 3, "disagree": 0}}, "PBE0-D3(BJ) against ωB97M-V": {"on_each_member's_sign": {"agree": 3, "disagree": 0}, "on_each_pair's_order": {"agree": 3, "disagree": 0}, "mean_difference": 0.04, "mean_absolute_difference_as_percent_of_the_mean_size": 2.5, "mean_absolute_difference_in_changes_between_members_as_percent_of_their_mean_size": 11.4}, "r²SCAN-D4 against ωB97M-V": {"on_each_member's_sign": {"agree": 3, "disagree": 0}, "on_each_pair's_order": {"agree": 3, "disagree": 0}, "mean_difference": -0.0367, "mean_absolute_difference_as_percent_of_the_mean_size": 3.8, "mean_absolute_difference_in_changes_between_members_as_percent_of_their_mean_size": 15.9}, "B2GP-PLYP-D3(BJ) against ωB97M-V": {"on_each_member's_sign": {"agree": 3, "disagree": 0}, "on_each_pair's_order": {"agree": 3, "disagree": 0}, "mean_difference": 0.18, "mean_absolute_difference_as_percent_of_the_mean_size": 7.6, "mean_absolute_difference_in_changes_between_members_as_percent_of_their_mean_size": 8.3}, "CCSD(T) against ωB97M-V": {"on_each_member's_sign": {"agree": 3, "disagree": 0}, "on_each_pair's_order": {"agree": 3, "disagree": 0}, "mean_difference": 0.0667, "mean_absolute_difference_as_percent_of_the_mean_size": 2.8, "mean_absolute_difference_in_changes_between_members_as_percent_of_their_mean_size": 10.6}}}, {"quantity": "the threshold at 0 K of dissociative ionisation, in eV", "methods_and_checks": ["A threshold is the least energy that an electron has to bring for the parts at rest, with no barrier or resonance calculated, and a negative one means that the step gives out energy. Single points in PySCF, in a triple-zeta basis with diffuse functions (quadruple zeta for CCSD(T)), on ωB97X-D3(BJ) structures, with a shared spin–orbit shift and, unless the value is vertical, zero-point energy. A member may never have been made. Each ion has the lowest form that any start reached. Other isomers weren't searched for, and may lie lower. The check that follows covers only the members that are marked as within it. On 16 measured thresholds of dissociative ionisation (of halomethanes, three hydrides and three carbonyls), ωB97M-V is off by a mean of 0.25 eV (2.1%), which passes the limit of 3% that was set beforehand, as do its trends."], "members": [{"member": "e⁻ + SiH2(C2H4) → SiH(C2H4)⁺ (rearranged) + H + 2 e⁻", "note": "SiH(C2H4)⁺ has 1 stretched or broken Si–H bond (2.02 Å) and 1 new C–H contact at a bonding distance (1.14 Å). So this value isn't comparable with an intact ion's.", "ωB97M-V": 10.46, "PBE0-D3(BJ)": 10.6, "r²SCAN-D4": 10.8, "B2GP-PLYP-D3(BJ)": 10.56, "CCSD(T)": 10.7}, {"member": "e⁻ + GeH2(C2H4) → GeH(C2H4)⁺ + H + 2 e⁻", "ωB97M-V": 9.67, "PBE0-D3(BJ)": 9.72, "r²SCAN-D4": 9.91, "B2GP-PLYP-D3(BJ)": 9.67, "CCSD(T)": 9.84}, {"member": "e⁻ + SnH2(C2H4) → SnH(C2H4)⁺ + H + 2 e⁻", "ωB97M-V": 9.17, "PBE0-D3(BJ)": 9.11, "r²SCAN-D4": 9.26, "B2GP-PLYP-D3(BJ)": 9.05, "CCSD(T)": 9.21}], "agreement": {"margin": 0.05, "all methods": {"on_each_member's_sign": {"agree": 3, "disagree": 0}, "on_each_pair's_order": {"agree": 3, "disagree": 0}}, "PBE0-D3(BJ) against ωB97M-V": {"on_each_member's_sign": {"agree": 3, "disagree": 0}, "on_each_pair's_order": {"agree": 3, "disagree": 0}, "mean_difference": 0.0433, "mean_absolute_difference_as_percent_of_the_mean_size": 0.9, "mean_absolute_difference_in_changes_between_members_as_percent_of_their_mean_size": 15.5}, "r²SCAN-D4 against ωB97M-V": {"on_each_member's_sign": {"agree": 3, "disagree": 0}, "on_each_pair's_order": {"agree": 3, "disagree": 0}, "mean_difference": 0.223, "mean_absolute_difference_as_percent_of_the_mean_size": 2.3, "mean_absolute_difference_in_changes_between_members_as_percent_of_their_mean_size": 19.4}, "B2GP-PLYP-D3(BJ) against ωB97M-V": {"on_each_member's_sign": {"agree": 3, "disagree": 0}, "on_each_pair's_order": {"agree": 3, "disagree": 0}, "mean_difference": -0.00667, "mean_absolute_difference_as_percent_of_the_mean_size": 0.8, "mean_absolute_difference_in_changes_between_members_as_percent_of_their_mean_size": 17.1}, "CCSD(T) against ωB97M-V": {"on_each_member's_sign": {"agree": 3, "disagree": 0}, "on_each_pair's_order": {"agree": 3, "disagree": 0}, "mean_difference": 0.15, "mean_absolute_difference_as_percent_of_the_mean_size": 1.5, "mean_absolute_difference_in_changes_between_members_as_percent_of_their_mean_size": 15.5}}}, {"quantity": "the threshold at 0 K of dissociative attachment, with the electron on what remains, in eV", "methods_and_checks": ["A threshold is the least energy that an electron has to bring for the parts at rest, with no barrier or resonance calculated, and a negative one means that the step gives out energy. Single points in PySCF, in a triple-zeta basis with diffuse functions (quadruple zeta for CCSD(T)), on ωB97X-D3(BJ) structures, with a shared spin–orbit shift and, unless the value is vertical, zero-point energy. A member may never have been made. Each ion has the lowest form that any start reached. Other isomers weren't searched for, and may lie lower. Thresholds of attachment aren't checked against measurements."], "members": [{"member": "e⁻ + SiH2(C2H4) → SiH(C2H4)⁻ + H", "ωB97M-V": 2.19, "PBE0-D3(BJ)": 2.14, "r²SCAN-D4": 2.19, "B2GP-PLYP-D3(BJ)": 2.22, "CCSD(T)": 2.18}, {"member": "e⁻ + GeH2(C2H4) → GeH(C2H4)⁻ + H", "ωB97M-V": 1.32, "PBE0-D3(BJ)": 1.28, "r²SCAN-D4": 1.34, "B2GP-PLYP-D3(BJ)": 1.32, "CCSD(T)": 1.29}, {"member": "e⁻ + SnH2(C2H4) → SnH(C2H4)⁻ + H", "ωB97M-V": 1.33, "PBE0-D3(BJ)": 1.19, "r²SCAN-D4": 1.21, "B2GP-PLYP-D3(BJ)": 1.24, "CCSD(T)": 1.21}], "agreement": {"margin": 0.05, "all methods": {"on_each_member's_sign": {"agree": 3, "disagree": 0}, "on_each_pair's_order": {"agree": 2, "disagree": 0, "too_close_to_tell": 1}}, "PBE0-D3(BJ) against ωB97M-V": {"on_each_member's_sign": {"agree": 3, "disagree": 0}, "on_each_pair's_order": {"agree": 2, "disagree": 0, "too_close_to_tell": 1}, "mean_difference": -0.0767, "mean_absolute_difference_as_percent_of_the_mean_size": 4.8, "mean_absolute_difference_in_changes_between_members_as_percent_of_their_mean_size": 11.5}, "r²SCAN-D4 against ωB97M-V": {"on_each_member's_sign": {"agree": 3, "disagree": 0}, "on_each_pair's_order": {"agree": 2, "disagree": 0, "too_close_to_tell": 1}, "mean_difference": -0.0333, "mean_absolute_difference_as_percent_of_the_mean_size": 2.9, "mean_absolute_difference_in_changes_between_members_as_percent_of_their_mean_size": 16.1}, "B2GP-PLYP-D3(BJ) against ωB97M-V": {"on_each_member's_sign": {"agree": 3, "disagree": 0}, "on_each_pair's_order": {"agree": 2, "disagree": 0, "too_close_to_tell": 1}, "mean_difference": -0.02, "mean_absolute_difference_as_percent_of_the_mean_size": 2.5, "mean_absolute_difference_in_changes_between_members_as_percent_of_their_mean_size": 13.8}, "CCSD(T) against ωB97M-V": {"on_each_member's_sign": {"agree": 3, "disagree": 0}, "on_each_pair's_order": {"agree": 2, "disagree": 0, "too_close_to_tell": 1}, "mean_difference": -0.0533, "mean_absolute_difference_as_percent_of_the_mean_size": 3.3, "mean_absolute_difference_in_changes_between_members_as_percent_of_their_mean_size": 12.6}}}]}